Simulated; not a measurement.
{"material": "amorphous SiO₂/largely crystalline HfO₂ with an oxide layer of Pm, at 3.6×10¹⁴ cations/cm²", "family": "thinner and thicker dipole layers between amorphous silica and largely crystalline hafnia", "design": {"dopant": "Pm", "codopant": null, "share": 50, "cations": 4}, "added_cations_1e14_per_cm2": {"Pm": 3.63}, "method": "Learned potentials made this structure. NEP89 quenched the two films, and PET-MAD relaxed them, and then, with every mass set to 25 u, melted the middle of the stack at 5000 K, held it at 3200 K for 4.5 ps, cooled it to 1400 K in 9 ps and then to 100 K, and relaxed it. r²SCAN in our DFT code at 500 eV (PAW, Γ point, dipole correction) then relaxed it for up to 12 steps, towards 0.12 eV/Å. Atoms tagged 0 stayed where the potentials put them, and those tagged 2 moved as one body. The undoped stacks' and crystalline oxides' values were calculated beforehand in our DFT code, with the same PAW files. A threshold shift is the vacuum step of a blank, which is the same stack with a layer of HfO₂, less this stack's. The learned potential is poor for open 4f shells, so it melted La in place of Pm, and only the DFT relaxation tells the two apart. There Pm is trivalent, with its 4f electrons held in the core, so their levels are left out of the gap. The blank's layer has as many cations as this one. What HSE06 adds to the blank is taken from a blank with eight. No cell was tested for whether bonds still join the silica to the hafnia.", "check_against_measurements": "At this dose the method failed its check. With La, Al and Y, mean shifts from the blank were 0.165 V off, where predicting no shift gives 0.166, though the three came out in the measured order. From the stack with no layer, which wasn't the check's zero, they were 0.05 V off. The measured values were interpolated or scaled from other doses, and the other elements and quantities are unchecked at this one. No measured shift was compared for Pm.", "limits": "There is no silicon channel, gate metal or fixed charge, and the layer was put at the interface by hand. The potentials have no explicit long-range electrostatics. PET-MAD's energies favour large dipoles more than r²SCAN's do, so it probably exaggerates differences between layers. The slab's free faces can set its gap. The melt's height is fixed by an assumed volume for each oxide, which the added thickness mostly repeats.", "note": "This is one small glass. Its step scatters from glass to glass by 0.6 to 1.2 V, depending on the layer, so only the mean of many is a prediction. A state's shares are as our DFT code divides it among the atoms, and another division would give other shares.", "caution": "Some of these results are doubtful; see the notes after them.", "zero_of_the_shifts": "The blank only adds HfO₂ to HfO₂, which should shift nothing, yet its vacuum step lies 0.21 ± 0.05 V from that of the stack with no layer, for an unknown cause. So the zero of these shifts is unsure by about that much, and those from the blank were mostly more negative than the measured ones.", "threshold_shift_of_all_cells_V": {"mean": -0.421, "standard_error": 0.082, "cells": 128, "mean_from_the_stack_with_no_layer": -0.207}, "r2SCAN": {"vacuum_step_hafnia_less_silica_eV": -1.685, "slab_gap_eV": 4.092, "highest_filled_state_shares": {"O": 0.95, "Si": 0.02, "Hf": 0.03, "Pm": 0.01}, "lowest_empty_state_shares": {"O": 0.4, "Si": 0.0, "Hf": 0.6, "Pm": 0.0}, "threshold_shift_V": 1.022, "largest_force_left_eV_per_angstrom": 3.511, "dopants": {"Pm": {"effective_coordination_number": 4.61, "oxygen_bond_angstrom": 2.352, "share_of_its_oxygens_on_Si": 0.6, "share_of_its_oxygens_on_Hf": 0.6}}, "Si_O_Si_bridges": 43, "oxygens_on_one_Si": 13, "O_O_bonds": 0}, "structure_from_the_learned_potentials": {"cell_angstrom": [10.5, 10.5, 27.0], "elements": "O Si Si O Si Si O O O O O O O O Si Si O Si O O Si O Si O O O O O O O O O Si Si Si Si O Si O O O O O O O O O Si Si Si O O Si O Si Si Si O O Si O Si O O O O O O O O Si O O O O Hf O Hf Hf O O Hf O O Hf O O O O O O O O O Hf O O O O Hf Hf O Hf Hf Hf O O Hf O Hf O O Hf Hf Hf O Hf O Hf Hf O Hf O O O O O O O O O O O O Hf O O Hf O O Hf Hf O O O Pm O O Pm O Pm O Pm O", "tags": "0011110101001001111010101000011110000011100111111000010001011110000010012121122121112112222211121212122112222122222112121111111221211112222112121111111111", "positions_angstrom": [[3.792, 8.636, 7.407], [7.759, 6.128, 5.674], [9.377, 1.149, 9.116], [2.202, 8.101, 12.126], [0.012, 8.783, 8.683], [1.19, 9.27, 11.588], [2.529, 9.743, 5.478], [6.362, 5.14, 11.117], [0.84, 8.974, 7.282], [9.759, 7.342, 8.728], [9.82, 1.981, 7.81], [0.315, 0.647, 5.79], [1.567, 0.332, 11.784], [5.934, 2.507, 5.384], [5.158, 8.145, 8.149], [5.596, 9.829, 14.238], [4.613, 8.455, 14.337], [3.209, 1.063, 8.835], [5.976, 0.19, 10.018], [5.305, 6.587, 7.766], [4.571, 2.29, 13.332], [7.894, 6.068, 7.285], [5.343, 3.946, 10.586], [7.062, 10.428, 5.338], [9.089, 6.707, 16.047], [6.581, 5.103, 5.226], [7.075, 1.338, 7.536], [5.059, 8.904, 5.101], [7.426, 7.683, 5.265], [5.08, 8.236, 9.74], [4.282, 4.877, 9.646], [6.051, 2.943, 9.571], [7.982, 5.42, 11.078], [0.003, 4.905, 5.813], [1.467, 10.311, 6.563], [2.9, 5.617, 5.607], [6.392, 8.9, 7.406], [5.436, 4.038, 5.692], [7.041, 9.393, 13.725], [4.866, 9.306, 11.947], [7.936, 1.395, 9.763], [0.161, 3.307, 5.66], [8.515, 2.015, 5.487], [8.372, 6.921, 11.492], [3.384, 10.22, 9.769], [10.475, 1.526, 10.199], [2.546, 2.086, 9.966], [1.331, 1.796, 11.053], [6.297, 1.457, 8.968], [7.073, 1.446, 5.918], [10.377, 5.223, 7.412], [4.625, 1.343, 8.116], [3.629, 8.592, 5.772], [8.667, 5.111, 9.587], [6.535, 8.962, 5.767], [9.963, 1.967, 6.19], [4.356, 5.309, 8.031], [9.069, 9.135, 16.426], [9.2, 5.596, 5.092], [8.119, 7.825, 16.724], [0.958, 8.815, 9.998], [4.76, 9.704, 10.466], [9.45, 10.008, 8.846], [1.372, 5.433, 5.139], [4.016, 4.548, 5.02], [2.956, 5.472, 7.233], [5.168, 4.098, 7.307], [2.117, 0.875, 7.637], [4.982, 3.06, 11.911], [3.246, 7.139, 5.2], [9.157, 5.873, 8.265], [8.925, 1.087, 12.607], [4.281, 7.789, 21.98], [6.087, 4.611, 16.467], [0.783, 0.103, 21.935], [5.857, 0.25, 17.779], [4.346, 9.382, 18.262], [0.783, 3.983, 20.445], [4.283, 9.235, 20.458], [8.859, 4.434, 12.025], [6.035, 5.398, 19.963], [2.644, 5.505, 17.652], [2.913, 5.275, 12.597], [7.954, 3.066, 14.504], [4.282, 3.982, 20.447], [0.99, 1.087, 17.167], [2.576, 9.181, 16.277], [6.035, 0.148, 19.973], [0.782, 5.349, 21.92], [7.78, 0.102, 21.934], [7.785, 5.35, 21.92], [2.533, 5.397, 19.964], [0.39, 2.837, 14.585], [6.492, 7.584, 16.513], [4.298, 8.119, 16.365], [7.78, 2.545, 21.976], [0.844, 4.144, 18.288], [7.78, 7.79, 21.978], [9.116, 1.841, 17.058], [6.032, 6.645, 21.55], [9.651, 5.634, 17.867], [4.281, 2.543, 21.978], [0.783, 9.236, 20.46], [2.009, 3.944, 13.725], [9.365, 2.828, 13.171], [2.533, 2.868, 20.163], [9.533, 8.122, 20.168], [7.782, 9.236, 20.459], [9.531, 0.149, 19.978], [0.555, 2.929, 16.587], [6.032, 8.122, 20.167], [2.532, 0.149, 19.976], [9.532, 6.643, 21.55], [9.531, 1.401, 21.559], [2.532, 6.644, 21.55], [4.371, 6.707, 17.94], [2.473, 10.421, 17.82], [0.782, 2.545, 21.974], [9.575, 0.037, 17.809], [6.032, 1.397, 21.557], [0.719, 9.428, 18.396], [7.778, 3.311, 16.404], [5.193, 0.814, 13.633], [7.652, 9.919, 18.314], [10.303, 8.811, 12.335], [2.968, 2.244, 13.336], [0.905, 6.607, 17.553], [9.532, 2.87, 20.164], [4.286, 0.101, 21.932], [6.305, 2.062, 17.092], [4.284, 5.348, 21.92], [4.162, 4.155, 18.276], [3.897, 1.352, 17.422], [5.563, 10.016, 15.928], [6.251, 5.914, 17.947], [9.533, 5.397, 19.962], [6.031, 2.869, 20.164], [7.781, 3.984, 20.445], [2.533, 8.123, 20.168], [4.884, 3.23, 14.615], [4.543, 3.096, 16.575], [2.532, 1.4, 21.558], [0.652, 5.69, 13.937], [0.782, 7.789, 21.979], [2.466, 3.86, 16.109], [0.813, 7.557, 15.412], [8.074, 7.058, 18.234], [9.585, 4.292, 16.406], [4.271, 7.075, 12.411], [7.829, 4.411, 18.326], [0.259, 6.389, 11.89], [0.92, 3.069, 12.031], [8.07, 9.751, 11.797], [2.99, 6.581, 15.876]]}, "structure_after_r2SCAN": {"cell_angstrom": [10.5, 10.5, 27.0], "elements": "O Si Si O Si Si O O O O O O O O Si Si O Si O O Si O Si O O O O O O O O O Si Si Si Si O Si O O O O O O O O O Si Si Si O O Si O Si Si Si O O Si O Si O O O O O O O O Si O O O O Hf O Hf Hf O O Hf O O Hf O O O O O O O O O Hf O O O O Hf Hf O Hf Hf Hf O O Hf O Hf O O Hf Hf Hf O Hf O Hf Hf O Hf O O O O O O O O O O O O Hf O O Hf O O Hf Hf O O O Pm O O Pm O Pm O Pm O", "tags": "0011110101001001111010101000011110000011100111111000010001011110000010012121122121112112222211121212122112222122222112121111111221211112222112121111111111", "positions_angstrom": [[3.792, 8.636, 7.407], [7.759, 6.128, 5.674], [9.448, 1.162, 9.146], [2.174, 8.048, 11.848], [-0.08, 8.819, 8.628], [1.137, 9.258, 11.574], [2.529, 9.743, 5.478], [6.33, 5.285, 11.004], [0.84, 8.974, 7.282], [9.744, 7.348, 8.683], [9.82, 1.981, 7.81], [0.315, 0.647, 5.79], [1.53, 0.282, 11.825], [5.934, 2.507, 5.384], [5.158, 8.145, 8.149], [5.21, 9.842, 13.606], [4.376, 8.34, 13.922], [3.2, 1.107, 8.818], [6.001, 0.233, 10.034], [5.305, 6.587, 7.766], [4.116, 2.322, 12.826], [7.894, 6.068, 7.285], [5.381, 4.045, 10.445], [7.062, 10.428, 5.338], [8.723, 6.96, 15.494], [6.581, 5.103, 5.226], [7.075, 1.338, 7.536], [5.059, 8.904, 5.101], [7.426, 7.683, 5.265], [5.07, 8.274, 9.756], [4.242, 4.936, 9.625], [6.127, 3.034, 9.498], [7.94, 5.653, 11.018], [0.003, 4.905, 5.813], [1.467, 10.311, 6.563], [2.9, 5.617, 5.607], [6.392, 8.9, 7.406], [5.436, 4.038, 5.692], [6.789, 9.602, 13.409], [4.749, 9.419, 11.927], [8.001, 1.457, 9.779], [0.161, 3.307, 5.66], [8.515, 2.015, 5.487], [8.286, 7.193, 11.294], [3.372, 10.234, 9.741], [10.668, 1.384, 10.154], [2.584, 2.126, 9.947], [1.448, 1.873, 11.171], [6.346, 1.496, 8.967], [7.073, 1.446, 5.918], [10.377, 5.223, 7.412], [4.625, 1.343, 8.116], [3.629, 8.592, 5.772], [8.682, 5.156, 9.604], [6.535, 8.962, 5.767], [9.963, 1.967, 6.19], [4.356, 5.309, 8.031], [8.66, 9.378, 15.918], [9.2, 5.596, 5.092], [7.721, 8.05, 16.175], [0.719, 8.868, 10.038], [4.755, 9.788, 10.387], [9.349, 10.027, 8.762], [1.372, 5.433, 5.139], [4.016, 4.548, 5.02], [2.956, 5.472, 7.233], [5.168, 4.098, 7.307], [2.117, 0.875, 7.637], [4.934, 3.194, 11.724], [3.246, 7.139, 5.2], [9.157, 5.873, 8.265], [9.032, 1.072, 12.472], [3.846, 8.108, 21.469], [5.633, 4.783, 15.88], [0.348, 0.422, 21.424], [5.422, 0.424, 17.206], [3.895, 9.61, 17.757], [0.348, 4.303, 19.934], [3.848, 9.554, 19.947], [8.784, 4.75, 12.038], [5.6, 5.718, 19.453], [2.196, 5.785, 17.177], [2.67, 5.386, 12.229], [7.616, 3.086, 14.042], [3.847, 4.302, 19.937], [0.56, 1.305, 16.693], [2.128, 9.381, 15.738], [5.6, 0.467, 19.463], [0.347, 5.668, 21.409], [7.346, 0.422, 21.424], [7.35, 5.669, 21.41], [2.098, 5.716, 19.454], [0.227, 2.953, 14.265], [6.098, 7.749, 15.989], [3.873, 8.316, 15.889], [7.345, 2.864, 21.465], [0.384, 4.451, 17.834], [7.345, 8.109, 21.468], [8.713, 2.11, 16.658], [5.597, 6.964, 21.039], [9.233, 5.902, 17.332], [3.846, 2.862, 21.468], [0.348, 9.556, 19.95], [1.88, 4.108, 13.499], [9.24, 2.902, 12.871], [2.098, 3.188, 19.652], [9.098, 8.441, 19.658], [7.348, 9.555, 19.948], [9.096, 0.468, 19.468], [0.105, 3.168, 16.233], [5.597, 8.441, 19.656], [2.097, 0.469, 19.465], [9.097, 6.963, 21.04], [9.096, 1.721, 21.048], [2.097, 6.964, 21.039], [3.97, 6.937, 17.445], [2.028, 10.611, 17.291], [0.348, 2.864, 21.464], [9.152, 0.264, 17.304], [5.597, 1.717, 21.046], [0.289, 9.663, 17.894], [7.359, 3.497, 15.888], [4.729, 0.938, 13.292], [7.221, 10.158, 17.802], [10.382, 8.713, 12.505], [2.538, 2.342, 12.342], [0.476, 6.883, 17.056], [9.097, 3.189, 19.654], [3.852, 0.42, 21.421], [5.858, 2.25, 16.526], [3.849, 5.668, 21.41], [3.792, 4.426, 17.807], [3.472, 1.564, 16.965], [5.073, 10.127, 15.389], [5.837, 6.118, 17.389], [9.098, 5.716, 19.452], [5.596, 3.189, 19.653], [7.346, 4.303, 19.935], [2.098, 8.442, 19.657], [3.828, 3.339, 14.13], [4.087, 3.302, 16.199], [2.097, 1.719, 21.047], [0.524, 5.782, 13.693], [0.348, 8.108, 21.468], [2.047, 4.124, 15.821], [0.446, 7.775, 14.902], [7.679, 7.304, 17.696], [9.154, 4.522, 15.889], [4.14, 7.058, 12.039], [7.381, 4.678, 17.802], [0.312, 6.342, 11.644], [0.578, 3.302, 11.727], [8.184, 9.732, 11.745], [2.547, 6.79, 15.411]]}, "notes_on_the_results": {"known_limit": "Where our DFT code holds a lanthanide's 4f shell in the core, it uses pslibrary's PAW files with an added f projector. That projector was set by agreement with VASP, so a repeat in VASP isn't wholly independent. "}, "run_times": ["melt and quench of 2 cells with the learned potential PET-MAD, 64 runs (154 atoms): 2,827 to 5,290 s each on 4 vCPUs (AMD EPYC).", "r²SCAN relaxation in our DFT code, 128 runs (154 atoms): 116 to 854 s each on 16 vCPUs (AMD EPYC, Intel Xeon).", "HSE06 single point in our DFT code, 4 runs (154 atoms): 492 to 603 s each on 16 vCPUs (AMD EPYC)."]}